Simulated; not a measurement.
{"formula": "Na2BaHgF8", "space_group": "P2/m", "property": "magnetic ground state among collinear orders", "method": {"name": "r²SCAN", "program": "dft", "known_error": "On insulators without a U in our tests, it told rightly whether a magnet has a net moment or is an antiferromagnet in 124 of 135, missed measured ordered moments by 0.4 μB on average, and gave an order to 9 of 22 that really have none. Its competing phases and elements may have used any of our builds. Put on one zero, their energies agreed within 0.13 meV per atom in nine of ten, but about one magnetic run in fifty ended in another state."}, "notes": ["The moments are spins alone, and a site's is that within a sphere whose radius is about 0.4 of its atom's shortest bond.", "A label such as F1 counts that element's sites, in the structure's order.", "The values with spin–orbit coupling rest on a further run, with no atom moved and the spins started along c. All the others leave it out."], "caution": "Some of these results are doubtful; see the notes after them.", "structure": {"cell": {"a": 4.291, "b": 7.793, "c": 5.541, "beta": 94.64}, "sites": [["Na", "2i", 0, 0.2522, 0], ["Ba", "1g", 0.5, 0, 0.5], ["Hg", "1h", 0.5, 0.5, 0.5], ["F", "2m", 0.0186, 0, 0.7639], ["F", "2n", 0.089, 0.5, 0.2701], ["F", "4o", 0.4229, 0.2956, 0.7388]], "relaxed_in": "r²SCAN", "starting_structure": "a calculated one from the Alexandria database"}, "values": {"magnetic_order": "antiferromagnetic", "kind_of_order_is_decided_in_this_method": true, "net_moment_μB_per_formula_unit": 0.0, "site_moments_μB": {"Hg": [0.53, -0.53], "F1": [0.04, -0.04], "F2": [0.23, -0.23], "F3": [0.23, -0.23]}, "with_spin_orbit": {"sizes_of_spin_moments_μB": {"Hg": 0.53, "F": {"from": 0.03, "to": 0.23}}}, "without_it_on_the_same_k_points": {"sizes_of_spin_moments_μB": {"Hg": 0.53, "F": {"from": 0.04, "to": 0.23}}}, "list_of_orders": [{"order": "the ground state's order (spins opposed in none of the Hg–Hg pairs at 4.29 Å, all at 5.54 Å and none at 7.79 Å)", "energy_meV_per_magnetic_atom": -1.6}, {"order": "spins opposed in none of the Hg–Hg pairs at 4.29 Å, all at 5.54 Å and all at 7.79 Å", "energy_meV_per_magnetic_atom": -0.7}, {"order": "parallel spins", "energy_meV_per_magnetic_atom": 0}, {"order": "spins opposed in none of the Hg–Hg pairs at 4.29 Å, none at 5.54 Å and all at 7.79 Å", "energy_meV_per_magnetic_atom": 1.2}, {"order": "spins opposed in all of the Hg–Hg pairs at 4.29 Å, all at 5.54 Å and none at 7.79 Å", "energy_meV_per_magnetic_atom": 2.5}]}, "ground_state": {"method": "r²SCAN", "program": "dft", "energy_above_hull_meV_per_atom": 60}, "notes_on_the_results": {"notes": ["By their coarse meshes of k-points, the list's energies can be several meV off.", "Spins are parallel out to 4.29 Å, and opposed in all of the Hg–Hg pairs at 5.54 Å and in all at 6.73 Å. The spins form alternating (001) layers, 5.5 Å apart.", "This is the lowest state found from nine collinear starts. The list's distances and energies, per Hg, are from rougher runs with fewer k-points, on the structure relaxed from parallel spins. With the full k-points, and relaxed only where that promised a gain, this state lies 1.7 meV per Hg below parallel spins. Relaxing this order promised next to no gain, so its structure is the one to which the parallel start relaxed. The list leaves out further states, from +3.2 up.", "In r²SCAN, a gap as narrow as this crystal's is often half the real one, or less."]}}